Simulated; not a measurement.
{"formula": "CoPt5", "space_group": "Cmmm", "property": "vacancy", "of": {"defect": "Co vacancy", "charge": 0}, "method": {"name": "r²SCAN supercell, relaxed in a fixed cell", "program": "dft", "known_error": "In 25 pure metals the vacancy's energy was 0.3 eV from the measured one on average and up to 1.1 eV off; no alloy or metallic compound was checked, and of magnetic compounds only two oxides, whose O vacancies were 0.3 and 0.9 eV too high."}, "notes": ["It is in a ferromagnetic supercell of 72 atoms that repeats every 11.4 Å.", "In the compound the chemical potential of Co is at most its element's, and wherever it is lower, the vacancy costs less by as much.", "The values leave out spin–orbit coupling.", "The remaining notes are on the crystal's structure and ground state.", "r²SCAN can give a metal moments that are too large, or that the real one lacks, and can choose the wrong order."], "values": {"formation_energy_with_its_atom_put_in_its_element_eV": 1.14, "the_same_with_no_atom_moved_eV": 1.2, "element_as": "ferromagnetic fcc Co (space group Fm-3m, lower in r²SCAN than its usual form)", "change_of_net_moment_muB": -3.9}, "structure": {"cell": {"a": 3.873, "b": 11.729, "c": 3.903}, "sites": [["Co", "2a", 0, 0, 0], ["Pt", "2c", 0.5, 0, 0.5], ["Pt", "4i", 0, 0.3399, 0], ["Pt", "4j", 0, 0.1651, 0.5]], "relaxed_in": "r²SCAN", "starting_structure": "a calculated one from the Alexandria database"}, "ground_state": {"method": "r²SCAN", "program": "dft", "energy_above_hull_meV_per_atom": 0, "magnetic_order": "ferromagnetic"}, "notes_on_the_results": {"notes": ["Relaxing moves the nearest atoms: 12 Pt by 0.03 Å inwards.", "A learned potential (PET-OMat) gave DFT its first guess, and found no other low minimum by pushing the atoms around this vacancy."]}, "run_times": {"this_property": ["The learned potential PET-OMat, relaxations of a supercell with a vacancy (71 atoms, 1 defect position): 36 s on 16 vCPUs (AMD EPYC).", "r²SCAN relaxation in a fixed cell, 2 runs (16 k-points, spin-polarised): 82 s (72 atoms, 4 steps) and 91 s (71 atoms, 3 steps) on 16 vCPUs.", "r²SCAN single point, 3 runs (spin-polarised): from 26 s (6 atoms, 1,500 k-points) to 8.9 min (71 atoms, 5×5×5 k-mesh) on 16 vCPUs (Intel Xeon), summing to 11 min.", "r²SCAN single point (6 atoms, 192 k-points, spin-polarised): 17 s on 4 vCPUs (Intel Xeon).", "Together these used 3.9 vCPU-hours.", "Its runs, timed or not, include those on the perfect crystal, but not any shared ones behind its element's energy."]}}